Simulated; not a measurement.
{"formula": "BiScO3", "space_group": "Pnma", "property": "vacancy", "of": {"defect": "Sc vacancy", "charge": 0}, "method": {"name": "r²SCAN supercell, relaxed in a fixed cell", "program": "dft", "known_error": "In 25 pure metals the vacancy's energy was 0.3 eV from the measured one on average and up to 1.1 eV off, and five vacancies other than O's in compounds with a gap were 0.2 to 1.1 eV too low; no alloy or metallic compound was checked, and of magnetic compounds only two oxides, whose O vacancies were 0.3 and 0.9 eV too high."}, "notes": ["Only the neutral defect was calculated, though in a crystal with a gap a charged one may cost less.", "An element's sites are numbered in the order in which the structure lists them.", "The values leave out spin–orbit coupling.", "The remaining notes are on the crystal's structure and ground state.", "With spin–orbit coupling a gap in r²SCAN is usually too narrow, so it needn't be nearer the real one than the gap without."], "caution": "The crystal's structure or ground state is in some doubt; see the notes after the results.", "structure": {"cell": {"a": 11.66, "b": 16.195, "c": 5.834}, "sites": [["Bi", "4c", 0.111, 0.25, 0.1883], ["Bi", "4c", 0.3792, 0.25, 0.8206], ["Bi", "8d", 0.1349, 0.0007, 0.321], ["Sc", "8d", 0.1212, 0.1251, 0.7542], ["Sc", "8d", 0.1285, 0.6247, 0.7509], ["O", "4c", 0.1626, 0.25, 0.8207], ["O", "4c", 0.3255, 0.25, 0.1829], ["O", "8d", 0.0092, 0.1482, 0.0369], ["O", "8d", 0.015, 0.6543, 0.4661], ["O", "8d", 0.0815, 0.5007, 0.6852], ["O", "8d", 0.233, 0.1043, 0.4671], ["O", "8d", 0.2551, 0.0927, 0.9731]], "relaxed_in": "r²SCAN", "starting_structure": "a measured one from the Crystallography Open Database"}, "values": {"formation_energy_with_its_atom_put_in_its_element_eV": null, "element_as": null, "change_of_net_moment_muB": null}, "ground_state": {"method": "r²SCAN", "program": "dft", "energy_above_hull_meV_per_atom": 25, "magnetic_order": "none"}, "notes_on_the_results": {"notes": ["Its energy isn't settled. Of the 118 atoms over 5.0 Å away, it moves 1 by more than the 0.5 Å that is allowed. The largest such move is O's 0.84 Å, so the supercell may be too small for it, or the crystal unstable. In a supercell of 160 atoms that repeats every 11.7 Å, the calculation gave 12.37 eV for the vacancy on Sc2, against hcp Sc (space group P6_3/mmc, ferromagnetic in r²SCAN, unlike the real metal; the moments lower that metal by about 40 meV per Sc atom). The cell's net moment changed by 1.00 μB. A lone vacancy's energy in this crystal may be very different, so nothing here counts as a value. A learned potential (PET-OMat) gave DFT its first guess. 16 further starting structures for DFT had a new bond between two of the vacancy's anions, or one anion moved into the empty site. Those gave no clearly lower form.", "The remaining notes are on the crystal's structure and ground state.", "The ground state's band edges weren't searched for again with spin–orbit coupling, so its gap with that may be too wide.", "Without spin–orbit coupling, a wide gap in r²SCAN of an oxide of Bi is typically within about 10% of the measured edge of absorption."]}, "run_times": {"this_property": ["Choice of a supercell: 1 s on 16 vCPUs (AMD EPYC).", "The learned potential PET-OMat, relaxations of a supercell with a vacancy (159 atoms, 2 defect positions): 6.6 min on 16 vCPUs (AMD EPYC).", "r²SCAN relaxation in a fixed cell, 43 runs (4 k-points): from 2.3 min (159 atoms, 13 steps) to 14 min (159 atoms, spin-polarised, 17 steps) on 16 vCPUs, summing to 3.7 h.", "r²SCAN single point, 47 runs: from 20 s (80 atoms, 8 k-points) to 6.5 min (159 atoms, 12 k-points, spin-polarised) on 16 vCPUs, summing to 1.7 h.", "Together these used 88 vCPU-hours.", "Its runs, timed or not, include those on the perfect crystal, but not any shared ones behind its element's energy."]}}